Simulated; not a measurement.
{"title": "Diffusion of K through ZrSi₂, by Si vacancies", "series": ["Guests in ZrSi₂, on the Si site", "K in silicides, on a non-metal's site"], "method": "Plane-wave PAW DFT in our DFT code, in a neutral periodic cell of the ideal crystal, of fixed size, at 0 K, with no zero-point energy or spin–orbit coupling. The learned potential PET-MAD-S 1.6 proposed starting structures, and gives none of the values. r²SCAN relaxed them with quicker settings: a 2×2×2 k-mesh, a smearing of 0.2 eV, coarser grids, larger cores for a host's late metals, and plane waves that fade out around 390 eV. r²SCAN's energies are single points at those structures, on a 5×5×5 mesh (interpolated from a coarser one) with that cutoff at 390 eV and a search for lower electronic and magnetic states, and are extrapolated from a smearing of 0.1 eV to none. PBEsol, RPBE and optB86b-vdW gave single points on the coarse mesh, with spin only where r²SCAN has moments and with those structures stretched to each one's own lattice, and take r²SCAN's correction for the mesh.", "search": "The potential found 30 forms and tried 86 paths between them. r²SCAN then made 21 relaxations, screened the saddles that could matter by single points, and made 10 climbing-image elastic bands, from bent starts. No saddle's vibrations were calculated. The search allows one vacancy, within 5.1 Å of the guest, and at most one host atom on a wrong site, so it leaves out clusters of vacancies. This is diffusion through the perfect lattice, while in a real film grain boundaries are often much faster.", "definitions": "The migration barrier is the highest saddle of the lowest path found on which the guest can travel without end, over the defect's lowest form. The pair has to travel as a whole, so the vacancy must also get round the guest, or leave it and come back. A binding energy is positive where the two attract. The activation energies are the highest saddle over the lone guest on its site, with and without the cost of making the vacancy, and hold at low temperature while few guests are paired. But where a vacancy costs less than the binding energy, most guests on these sites are paired in equilibrium, so the one with equilibrium vacancies counts from the pair, and equals the migration barrier. Clusters aren't allowed for. A guest that prefers another sort of site has to pay that difference too. A removed host atom goes to a reservoir at either of two limits. Each is where the host meets that pure element (hexagonal close-packed Zr; diamond-cubic Si) or, if that comes first, where the other element's vacancies cost nothing. Each method has its own limits, which are named as in r²SCAN. These are outer bounds, which ignore antisites, the host's other compounds and any that the guest would form. A relaxation volume is by how much the defect would swell the crystal at a fixed shape (which the bulk modulus also assumes), and directions are on the conventional cell's three axes.", "known_errors": "Against measurements, the main method's activation energies with equilibrium vacancies, taken at a pure element's chemical potential or midway between the two and not at these records' narrower limits, were 51% off on average (2.25 eV, and at worst 101% too high, for Mo in MoSi₂) for 10 cases in TiC, ZrC, NbC, NiAl, MoSi₂, TiSi₂, CoSi₂ and TiN, and 9 were too high. That misses our mark for the values. The other functionals erred alike. The cell's size and the search's limits explain a part. The rest, which wasn't tested, is probably that real samples are off stoichiometry, and diffuse by clusters of defects or along boundaries. So diffusion in a real film may be many decades faster. The barrier wasn't checked apart from the other terms. In tests, a final mesh 1.6 times as dense moved 9 barriers by 0.01 eV on average (0.4% of their size, and 0.03 eV at most), and 21 vacancies' formation energies by 0.03 eV on average (1.4% of their size, and 0.13 eV at most). Cells of twice the size moved 14 barriers by 0.09 eV on average (3.0% of their size, and 0.39 eV at most), and 12 vacancies' formation energies by 0.07 eV on average (2.3% of their size, and 0.29 eV at most). VASP in our DFT code's place moved 7 barriers by 0.01 eV on average (0.3% of their size, and 0.02 eV at most), and 4 vacancies' formation energies by 0.01 eV on average (0.3% of their size, and 0.02 eV at most). The search can miss a lower path or form. Of 53 routes that a test searched again, twice as hard and with other potentials, 4 ended with a saddle or a resting form over 0.1 eV lower, and 2 with one that much higher, by up to 23% of the barrier. Binding energies are less sure in proportion. The denser mesh moved 7 of them by 0.03 eV on average (9% of their size, and 0.06 eV at most), and the larger cells moved 10 by 0.04 eV (10%, and 0.14 eV at most).", "host": {"name": "ZrSi₂", "structure": "ZrSi₂ type (C49)", "space_group": "Cmcm (63)", "r²SCAN lattice constants, Å": [3.688, 14.868, 3.666], "r²SCAN bulk modulus, GPa": 133, "supercell": "120 sites, at least 13.93 Å from their images", "formation energy, eV per atom": {"r²SCAN": -0.66, "PBEsol": -0.76, "RPBE": -0.63, "optB86b-vdW": -0.67}, "r²SCAN mean Bader charges, e": {"Zr": 1.44, "Si": -0.72}, "r²SCAN chemical potentials, in eV from the pure elements'": {"Zr-rich (where Si vacancies cost nothing)": {"Zr": -0.4, "Si": -0.79}, "Si-rich": {"Zr": -1.99, "Si": 0.0}}}, "values": {"migration barrier, eV": {"r²SCAN": 1.84, "PBEsol": 1.82, "RPBE": 1.73, "optB86b-vdW": 1.74}, "vacancy's formation energy, eV": {"against pure Si": {"r²SCAN": 0.79, "PBEsol": 1.18, "RPBE": 0.83, "optB86b-vdW": 1.02}, "Zr-rich (where Si vacancies cost nothing)": {"r²SCAN": 0.0, "PBEsol": 0.04, "RPBE": 0.0, "optB86b-vdW": 0.02}, "Si-rich": {"r²SCAN": 0.79, "PBEsol": 1.18, "RPBE": 0.83, "optB86b-vdW": 1.02}}, "activation energy with equilibrium vacancies, eV": {"Zr-rich (where Si vacancies cost nothing)": {"r²SCAN": 1.84, "PBEsol": 1.82, "RPBE": 1.73, "optB86b-vdW": 1.74}, "Si-rich": {"r²SCAN": 1.84, "PBEsol": 1.95, "RPBE": 1.73, "optB86b-vdW": 1.75}}, "binding energy of the lowest pair, eV": {"r²SCAN": 0.97, "PBEsol": 1.06, "RPBE": 0.98, "optB86b-vdW": 1.02}, "activation energy at a fixed concentration of vacancies, eV": {"r²SCAN": 0.87, "PBEsol": 0.77, "RPBE": 0.75, "optB86b-vdW": 0.73}, "the path's highest hop that moves the guest": {"in which": "an atom of Si moves 2.69 Å and the guest moves 1.3 Å", "its top over the lowest pair, eV": {"r²SCAN": 1.84, "PBEsol": 1.82, "RPBE": 1.73, "optB86b-vdW": 1.74}}, "directions": "That barrier is for travel along [1 0 0] or any equivalent. A vacancy that goes further than 5.1 Å from the guest wasn't tried, and might open more directions at that barrier.", "migration barrier within the (0 1 0) plane or any equivalent (an upper bound), eV": {"r²SCAN": 1.89, "PBEsol": 1.87, "RPBE": 1.77, "optB86b-vdW": 1.77}, "migration barrier in all three dimensions (an upper bound), eV": {"r²SCAN": 3.15, "PBEsol": 3.07, "RPBE": 3.03, "optB86b-vdW": 3.04}, "agreement": "r²SCAN, PBEsol, RPBE and optB86b-vdW put the migration barrier from 1.73 to 1.84 eV, a spread of 6% of r²SCAN's value."}, "rates": {"about": "Each is log₁₀ of a rate in s⁻¹, as ν exp(−E/kT) with that functional's energy. ν is 5.7 THz, the frequency in a sine-shaped well of the limiting hop's r²SCAN height, length and mass. That leaves out the entropy and the number of equivalent hops, which can add two or more decades, and an error of 0.1 eV is 0.75 decades at 400 °C.", "one pair's passages over the highest saddle": {"100 °C": {"r²SCAN": -12.1, "PBEsol": -11.9, "RPBE": -10.6, "optB86b-vdW": -10.8}, "400 °C": {"r²SCAN": -1.0, "PBEsol": -0.9, "RPBE": -0.2, "optB86b-vdW": -0.3}, "800 °C": {"r²SCAN": 4.1, "PBEsol": 4.2, "RPBE": 4.7, "optB86b-vdW": 4.6}}}, "the lowest form, in r²SCAN": {"form": "The guest lies off the sites, 1.29 Å from the nearest. Empty sites: Si (1.3 Å from the guest), Si (1.3 Å from the guest).", "guest's nearest atoms' distances, Å": {"Zr": [2.76, 2.76], "Si": [2.99, 2.99, 3.0, 3.01, 3.15, 3.15]}, "guest's Bader charge, e": 0.56, "guest's Bader volume, Å³": 15.6, "guest's moment, μB": 0.0, "relaxation volume, Å³": 10.2, "atoms around the guest (x y z from it, Å)": "Zr 1.05 -2.33 -1.05; Zr -1.04 2.33 1.06; Si 0.97 -0.03 -2.83; Si -0.96 0.04 2.83; Si -2.85 0.04 0.96; Si 2.86 -0.04 -0.95; Si -0.86 -2.90 0.88; Si 0.87 2.90 -0.86"}, "the highest saddle, in r²SCAN": {"on a hop in which": "an atom of Si moves 2.69 Å and the guest moves 1.3 Å", "guest's nearest atoms' distances, Å": {"Si": [2.82, 2.87, 2.87, 3.01, 3.27, 3.33, 3.42, 3.49, 3.55], "Zr": [2.86, 2.93, 3.09, 3.1]}, "guest's Bader charge, e": 0.54, "guest's Bader volume, Å³": 14.7, "guest's moment, μB": 0.0, "relaxation volume, Å³": 14.9, "atoms around the guest (x y z from it, Å)": "Si 1.79 -0.03 -2.18; Zr 1.76 2.24 -0.22; Si -2.22 -0.08 1.81; Si 1.46 -0.28 2.45; Zr -0.26 -2.33 1.76; Si -2.17 -0.03 -2.08; Zr -2.19 2.18 -0.18; Zr -0.23 -2.24 -2.13; Si -0.20 2.81 1.65; Si 1.55 -2.94 -0.17; Si 3.41 -0.01 -0.15; Si -0.22 2.86 -1.98"}, "path": {"about": "Energies here are r²SCAN's with the quicker settings, over form A, which is the lowest with the final ones. These hops can be repeated without end, and each round advances the guest by 1.84 Å along [1 0 0] on average.", "forms": {"A": {"energy, eV": 0.0, "form": "The guest lies off the sites, 1.29 Å from the nearest. Empty sites: Si (1.3 Å from the guest), Si (1.3 Å from the guest)."}, "B": {"energy, eV": 1.55, "form": "The guest is on a site of Si, 0.06 Å from its centre. Empty site: Si (3.7 Å from the guest)."}}, "hops": [{"from": "A", "to": "B", "in which": "an atom of Si moves 2.69 Å and the guest moves 1.3 Å", "top, eV": 1.82}, {"from": "B", "to": "A", "in which": "an atom of Si moves 2.69 Å and the guest moves 1.3 Å", "top, eV": 1.82}]}, "run_times": ["r²SCAN relaxation of the perfect supercell, in our DFT code (120 atoms): 83 s on 16 vCPUs (AMD EPYC).", "r²SCAN single points at the full cutoff, on the fine mesh with a search for lower electronic states, and on the coarse mesh, in our DFT code, 8 runs (119 to 120 atoms): 26 to 34 s each on one H100.", "single points in PBEsol, RPBE, optB86b-vdW, in our DFT code, 4 runs (119 to 120 atoms): 9 to 23 s each on one H100.", "relaxations of a reference crystal or molecule in each functional, in our DFT code, 8 runs (2 to 8 atoms): 5 to 55 s each on 8 vCPUs (AMD EPYC).", "a search for forms and paths with the learned potential PET-MAD-S 1.6, which only proposes structures (119 atoms): 756 s on 8 vCPUs (AMD EPYC).", "a stretch of the search for the lowest path, which is many r²SCAN relaxations and elastic bands, in our DFT code (119 atoms): 208 s on one H100.", "a search for single sites' forms with the learned potential PET-MAD-S 1.6, which only proposes structures, 2 runs (119 to 120 atoms): 185 to 481 s each on 4 vCPUs (AMD EPYC, Intel Xeon).", "r²SCAN relaxations of one site, in our DFT code, 2 runs (119 to 120 atoms): 145 to 427 s each on 8 vCPUs (AMD EPYC, AMD EPYC 9755)."]}